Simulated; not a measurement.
{"formula": "Rb2Cu(SO4)2·6H2O", "space_group": "P2_1/c", "property": "band gap and magnetic moments under pressure", "method": {"name": "r²SCAN, from cells of slightly less and more volume with the shape and atoms relaxed, at 0 K", "program": "dft", "known_error": "In our tests of r²SCAN on nine mostly stiff crystals without moments, the gap's dE/d ln V was on average 1.0 eV from the measured one and its dE/dP 7 meV per GPa, though a soft crystal's error per GPa can be many times that, and those tests say nothing of a magnet's slopes."}, "notes": ["The remaining notes are on the crystal's structure and ground state.", "r²SCAN can choose the wrong magnetic order, or give one to a crystal that really has none."], "caution": "The crystal's structure or ground state is in some doubt; see the notes after the results.", "values": {"gap_slope_with_pressure_meV_per_GPa": -66.5, "gap_slope_with_log_volume_eV": 1.77, "least_direct_gap_slope_with_log_volume_eV": 1.77, "log_moment_slope_with_log_volume": null, "hydrostatic_bulk_modulus_GPa": 26.6}, "structure": {"cell": {"a": 6.213, "b": 12.296, "c": 9.231, "beta": 105.08}, "sites": [["Rb", "4e", 0.3484, 0.1509, 0.6178], ["Cu", "2a", 0, 0, 0], ["H", "4e", 0.009, 0.6921, 0.6719], ["H", "4e", 0.0765, 0.6016, 0.793], ["H", "4e", 0.0821, 0.1235, 0.2303], ["H", "4e", 0.3101, 0.6398, 0.5338], ["H", "4e", 0.3137, 0.0909, 0.1972], ["H", "4e", 0.3266, 0.5597, 0.4035], ["S", "4e", 0.274, 0.6377, 0.1117], ["O", "4e", 0.0262, 0.1177, 0.8046], ["O", "4e", 0.0548, 0.6681, 0.1366], ["O", "4e", 0.1576, 0.1117, 0.1503], ["O", "4e", 0.2432, 0.5728, 0.9736], ["O", "4e", 0.287, 0.5634, 0.5003], ["O", "4e", 0.4015, 0.5712, 0.241], ["O", "4e", 0.4042, 0.7373, 0.1022]], "relaxed_in": "r²SCAN", "starting_structure": "a calculated one from the Materials Project"}, "ground_state": {"method": "r²SCAN", "program": "dft", "energy_above_hull_meV_per_atom": 0, "band_gap_eV": 1.47, "magnetic_order": "ferromagnetic", "kind_of_order_is_decided_in_this_method": false}, "notes_on_the_results": {"notes": ["With 2% less and more volume (steps of 0.02 in ln V), and the shape and atoms relaxed, in the same magnetic order, the pressure changes by +0.56 and −0.51 GPa, which is a bulk modulus of 26.6 GPa. Each 1% of volume changes a by 0.26%, b by 0.37% and c by 0.32%, and the angles too.", "The r²SCAN gap changes by −34 meV when squeezed and by +36 meV when stretched, so dE/d ln V is 1.77 eV and dE/dP is −66.5 meV per GPa.", "The gap stays direct, so the least direct gap has nearly the same slope.", "The moments are too weak for a slope, at 0.035 μB per atom. From the squeezed cell to the stretched one, the integral of the spin density's size is 0.035, 0.035 and 0.035 μB per atom.", "The remaining notes are on the crystal's structure and ground state.", "The magnetic order is undecided, since the lowest states are too close to rank with confidence.", "Without a U, the gap in r²SCAN of a compound with moments on an open d shell can be several times too narrow."]}, "run_times": {"this_property": ["r²SCAN relaxation in a fixed cell, 9 runs (62 atoms, 63 k-points, spin-polarised): from 54 s (2 steps) to 3.6 min (7 steps) on 16 vCPUs, summing to 18 min.", "r²SCAN single point with band energies, 3 runs (62 atoms, 63 k-points, spin-polarised): from 60 s (bands at 33 k-points) to 86 s (bands at 34 k-points) on 16 vCPUs (Intel Xeon), summing to 3.6 min.", "Together these used 5.9 vCPU-hours."]}}